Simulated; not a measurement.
{"formula": "Na2ZnSn2S6", "space_group": "Fdd2", "property": "an insulator's gap by self-consistent GW, with excitons in the screening", "method": {"name": "QSGW with the vertex, starting from the crystal as relaxed in r²SCAN+rVV10", "program": "VASP 6.6.1; our DFT code", "as_run": ["QSGW with the vertex, by VASP on top of our DFT code's G₀W₀, on the structure that r²SCAN+rVV10 relaxed in our DFT code, without spin–orbit coupling or phonons. Starting from HSE06, the levels and orbitals are iterated in both G and the screening, first plainly and then with the attraction between electrons and holes in the screening."], "by_quantity": ["band gap, least direct gap: QSGW with the vertex"], "in_general": "Quasiparticle self-consistent GW, with a vertex that adds the attraction between electrons and holes to its screening, and so removes most of plain QSGW's excess. A like method missed measured gaps by 0.3 eV on average over 101 crystals (Großmann and colleagues, 2025). Spin–orbit coupling and phonons, which both narrow gaps, are left out. Our DFT code calculates the first step and VASP the further cycles. Our own scripts extrapolate the first step in plane waves and k-points, add the cycles' change, corrected for their coarse mesh, and interpolate onto denser bands.", "caveats": ["The vertex's step is from 3 k-points, with 90 filled bands and 37 empty ones. The numerical error is about ±0.31 eV, its largest part from the vertex's bands and cycles."]}, "notes": ["QSGW with the vertex, by VASP on top of our DFT code's G₀W₀, on the structure that r²SCAN+rVV10 relaxed in our DFT code, without spin–orbit coupling or phonons. Starting from HSE06, the levels and orbitals are iterated in both G and the screening, first plainly and then with the attraction between electrons and holes in the screening.", "The attraction between electrons and holes makes the electrons screen more strongly, and that is what narrows the gap."], "structure": {"cell": {"a": 13.008, "b": 23.448, "c": 7.241}, "sites": [["Na", "16b", 0.0785, 0.2005, 0], ["Zn", "8a", 0, 0, 0.2376], ["Sn", "16b", 0.1225, 0.1111, 0.5143], ["S", "16b", 0.0372, 0.4208, 0.5545], ["S", "16b", 0.0547, 0.3629, 0.0762], ["S", "16b", 0.1044, 0.2648, 0.6724]], "relaxed_in": "r²SCAN+rVV10", "starting_structure": "a measured one from the Crystallography Open Database"}, "values": {"band_gap_by_QSGW_with_the_vertex_in_eV": 3.72, "least_direct_gap_by_QSGW_with_the_vertex_in_eV": 3.72}, "notes_on_the_results": {"notes": ["Band gap by QSGW with the vertex: 3.72 eV, direct, at Γ. Other k-points, in another valley or along a flat band, lie so near an edge in energy that whether the gap is direct is too close to tell. Taken at face value, the valence band is 0.03 eV lower at the zone-boundary point k = (0, 1, 0) than at Γ. Here k is in the reciprocal axes of the conventional cell.", "Between the two edge states HSE06 gives a gap of 2.83 eV, one step of GW from it gives 3.65, QSGW gives 4.01 and QSGW with the vertex gives 3.72.", "Spin–orbit coupling changes r²SCAN's gap by under 0.02 eV, which isn't included."], "on_the_method": {"uncertainty_of_the_calculation": {"band gap": "0.31 eV"}}}, "run_times": {"this_calculation": ["Our DFT code, G₀W₀@HSE06 quasiparticle energies with their ground state, 2 runs (22 atoms, 1,348 bands, 100 eV screening cutoff): 64 s (5 k-points) and 2.3 min (12 k-points) on 16 vCPUs (AMD EPYC).", "Our DFT code, G₀W₀@r²SCAN quasiparticle energies with their ground state, 2 runs (22 atoms, 1 k-point): 15 s (1,348 bands, 100 eV screening cutoff) and 29 s (1,467 bands, 105 eV screening cutoff) on 4 vCPUs (AMD EPYC).", "Our DFT code, G₀W₀@r²SCAN quasiparticle energies with their ground state (22 atoms, 1 k-point, 2,775 bands, 165 eV screening cutoff): 25 s on 16 vCPUs (AMD EPYC).", "Our DFT code, G₀W₀@r²SCAN quasiparticle energies with their ground state (22 atoms, 1 k-point, 5,374 bands, 260 eV screening cutoff): 80 s on 60 vCPUs (AMD EPYC).", "Our DFT code, r²SCAN+rVV10 single point with band energies (22 atoms, 20 k-points, bands at 5 k-points): 15 s on 4 vCPUs (AMD EPYC).", "Our DFT code, r²SCAN single point (22 atoms, 20 k-points): 13 s on 4 vCPUs (AMD EPYC).", "Our DFT code, r²SCAN single point (22 atoms, 75 k-points): 10 s on 16 vCPUs (AMD EPYC).", "Our DFT code, r²SCAN single point with band energies (22 atoms, 20 k-points, bands at 27 k-points): 9 s on 16 vCPUs (AMD EPYC).", "Our DFT code, r²SCAN single point with band energies, 3 runs (22 atoms, 20 k-points): from 12 s (bands at 1 k-point) to 18 s (bands at 8 k-points) on 4 vCPUs (AMD EPYC), summing to 46 s.", "Our DFT code, r²SCAN+SOC single point with band energies (22 atoms, 20 k-points, with a search for the band edges over many further k-points): 54 s on 16 vCPUs (AMD EPYC)."]}}